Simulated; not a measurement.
{"formula": "Li3Mn2TiSe6", "space_group": "C2/m", "property": "plasma frequency and Fermi velocity", "method": {"name": "r²SCAN", "program": "The DFT code and BoltzTraP2 26.3.1", "known_error": "In our tests on 28 metals, its plasma frequencies missed the measured ones by 13% in the median and were mostly too high, most of all in the magnets Fe and FeSn, at 1.7 and 2.6 times the measured."}, "notes": ["BoltzTraP2 interpolated the bands from 5710 irreducible k-points. The sums over the Fermi surface are at 300 K, without spin–orbit coupling. The plasma frequency is Drude's, unscreened. All electrons are taken to have one mean free path λ, which isn't calculated. Correlations that make electrons heavier are left out.", "These are the figures of the magnetic order that is given, and can change much with that order.", "The remaining notes are on the crystal's structure and ground state.", "Without a U, r²SCAN can turn an insulating sulfide or selenide with moments into a metal, as r²SCAN did GaV₄S₈ in our tests, though most such metals had no gap in HSE06 either.", "r²SCAN can give a metal moments that are too large, or that the real one lacks, and can choose the wrong order."], "values": {"plasma_frequency_eV": 1.59, "rms_fermi_velocity_1e5_m_per_s": 2.39, "resistivity_times_mean_free_path_1e-16_ohm_m2": 50.1, "lowest_plasma_frequency_eV": 1.23, "highest_plasma_frequency_eV": 1.96, "resistivity_times_mean_free_path_along_best_axis_1e-16_ohm_m2": 35.6, "resistivity_times_mean_free_path_along_worst_axis_1e-16_ohm_m2": 77.0, "spin_polarisation_of_current_percent": 100}, "structure": {"cell": {"a": 6.489, "b": 11.267, "c": 6.679, "beta": 108.85}, "sites": [["Li", "2a", 0, 0, 0], ["Li", "4g", 0, 0.3316, 0], ["Mn", "4h", 0, 0.1666, 0.5], ["Ti", "2d", 0, 0.5, 0.5], ["Se", "4i", 0.2524, 0, 0.7331], ["Se", "8j", 0.241, 0.3372, 0.7339]], "relaxed_in": "r²SCAN", "starting_structure": "a calculated one from the Alexandria database"}, "ground_state": {"method": "r²SCAN", "program": "dft", "energy_above_hull_meV_per_atom": 13, "magnetic_order": "ferromagnetic"}, "notes_on_the_results": {"notes": ["The plasma frequency is 1.96 eV at 9° from a, 1.50 along b and 1.23 at 9° from the normal to the ab plane, with a root mean square of 1.59.", "The resistivity times λ is 35.6 × 10⁻¹⁶ Ω m² at 8° from a, 53.3 along b and 77.0 at 8° from the normal to the ab plane, with a harmonic mean of 50.1.", "The mean plasma frequency is 1.59 eV for the majority spin and 0.00 eV for the minority spin, which add in squares. In these sums the two spins have 0.33 and 0.00 states per eV and atom. With one relaxation time, the current's spin polarisation is 100%, in favour of the majority spin."]}, "run_times": {"this_property": ["r²SCAN single point with band energies, 20 runs (12 atoms, 448 k-points, spin-polarised): from 16 s (bands at 100 k-points) to 1.9 min (bands at 634 k-points) on 16 vCPUs, summing to 21 min.", "BoltzTraP2, band interpolation and Boltzmann transport, 4 runs (12 atoms, 8 bands): from 3 s (100 irreducible k-points) to 27 s (2,001 irreducible k-points) on 4 vCPUs (AMD EPYC), summing to 38 s.", "BoltzTraP2, band interpolation and Boltzmann transport (12 atoms, 8 bands, 5,710 irreducible k-points): 68 s on 32 vCPUs (AMD EPYC).", "Together these used 6.3 vCPU-hours."]}}